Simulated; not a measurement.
{"formula": "Li3AgPu2Se6", "space_group": "C2/m", "property": "effective masses", "method": {"name": "r²SCAN without spin–orbit coupling or phonons, as the bare bands' conductivity masses, averaged over each edge's carriers at 300 K", "program": "The DFT code and BoltzTraP2 26.3.1", "known_error": "We have no test on magnets or on bands as narrow as its electrons', whose masses depend strongly on the functional, and whose real carriers often hop as small polarons."}, "notes": ["A carrier's mass is the harmonic mean over directions.", "The distance to the next band is the least at one k-point, among the states within 0.1 eV of the edge.", "The moments are held in their order, which a real crystal may have lost at 300 K. Another order, even of nearly the same energy, can halve or double a heavy mass.", "Values are capped at 50 mₑ. A heavier mass is only rough, and the interpolation's noise can make it far too light.", "In reality an actinide's 5f bands are much changed by spin–orbit coupling and by correlation, which are left out, so the figures for any edge that is made of them are only a rough guide.", "The remaining notes are on the crystal's structure and ground state.", "A partly filled 5f shell has several states in r²SCAN, and a calculation can end in one that is up to 0.1 eV per atom above the lowest, with another gap and another ranking of the magnetic orders.", "r²SCAN puts the filled 5f levels of plutonium too high and the empty ones too low, so the real gap may be much wider than r²SCAN's.", "r²SCAN can choose the wrong magnetic order, or give one to a crystal that really has none."], "caution": "Some of these results are doubtful; see the notes after them.", "structure": {"cell": {"a": 6.962, "b": 12.21, "c": 6.872, "beta": 110.17}, "sites": [["Li", "2a", 0, 0, 0], ["Li", "4g", 0, 0.3362, 0], ["Ag", "2d", 0, 0.5, 0.5], ["Pu", "4h", 0, 0.1659, 0.5], ["Se", "4i", 0.241, 0, 0.7592], ["Se", "8j", 0.2459, 0.1713, 0.249]], "relaxed_in": "r²SCAN", "starting_structure": "a calculated one from the Alexandria database"}, "values": {"electron_mass_mₑ": 12, "electron_masses_by_direction_mₑ": {"at 2° from a": 5.6, "along b": 16, "at 2° from the normal to the ab plane": "over 50"}, "electron_density_of_states_mass_mₑ": 10, "effective_density_of_conduction_states_at_300_K_per_cm3": 8.5e+20, "distance_to_the_next_conduction_band_of_its_spin_eV": 0.0, "hole_mass_mₑ": 1.7, "hole_masses_by_direction_mₑ": {"along b": 1.1, "at 12° from a": 1.4, "at 12° from the normal to the ab plane": 8.4}, "hole_density_of_states_mass_mₑ": 2.6, "effective_density_of_valence_states_at_300_K_per_cm3": 1e+20, "distance_to_the_next_valence_band_of_its_spin_eV": 0.17}, "ground_state": {"method": "r²SCAN", "program": "dft", "energy_above_hull_meV_per_atom": 26, "magnetic_order": "antiferromagnetic"}, "notes_on_the_results": {"notes": ["Electrons: 5.58 mₑ at 2° from a, 15.8 along b and 63 at 2° from the normal to the ab plane, with a harmonic mean of 11.6. Their density-of-states mass, with all bands and valleys, is 10.5 mₑ. At the edge's own wavevector, the next band of its spin lies 0.25 eV higher. Among the states within 0.1 eV of the edge, that vertical distance falls to zero.", "The gap of these bands, 0.23 eV, is well under HSE06's, 0.78, so their edges may be other states than the real ones, or have other shapes.", "The magnetic cell is twice as large as the crystal's primitive cell. That folds the bands, so the next band can be the same one, brought from another wavevector.", "The remaining notes are on the crystal's structure and ground state.", "The ground state's moments on plutonium are the spins alone, without the orbital moments that spin–orbit coupling brings. The real moments on plutonium, and their order, may be quite different, or they may vanish.", "The ground state's band edges weren't searched for again with spin–orbit coupling, so its gap with that may be too wide."]}, "run_times": {"this_property": ["r²SCAN single point with band energies, 6 runs (24 atoms, 80 k-points, spin-polarised): from 2.4 min (bands at 34 k-points) to 6.4 min (bands at 320 k-points) on 16 vCPUs (Intel Xeon), summing to 28 min.", "BoltzTraP2, band interpolation and Boltzmann transport (24 atoms, 20 bands, 557 irreducible k-points): 30 s on 4 vCPUs (AMD EPYC).", "Together these used 7.5 vCPU-hours."]}}